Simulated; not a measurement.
{"formula": "MgGeO3", "space_group": "R-3", "property": "point defect", "of": {"defect": "interstitial H"}, "method": {"name": "r²SCAN supercell at one k-point, searched from several starting structures in PBEsol, corrected for its size, and set against HSE06's band edges", "program": "VASP 6.6.1, with our DFT code for the band edges and the permittivity, and pydefect 0.10.1 for the correction", "known_error": "This sort of defect wasn't checked systematically, but donors' levels deeper than 0.1 eV were 0.4 eV from measured ones on average, and anion vacancies' 0.6 eV; formation energies were 0.5 eV off for Schottky and Frenkel pairs, nearly all in halides, and a like calculation of neutral oxygen vacancies was 0.8 eV off."}, "notes": ["Charges from +1 to −1 were calculated, in a supercell of 80 atoms whose images lie 9.9 Å apart. There, at one mean-value k-point, away from Γ, VASP relaxed ten defect structures with PBEsol, and then, with r²SCAN, the best at each charge that the defect held. A relaxation stops, often at its first step in the second functional, once it is predicted to gain under 4 meV more in the first or 8 meV in the second, and that gain is counted. One that runs out of steps may have up to 50 meV left. The size correction (after Kumagai and Oba) uses a static permittivity of 10.2.", "Only its likeliest places were calculated, so a lower one may have been missed. Only the nearest neighbours are listed, so longer bonds may be left out. HSE06 often makes so wide a gap too narrow, by a few tenths of an eV or, in the widest, by over 2 eV, so levels may lie further from one edge or both than is given, and one just inside the true gap may be missed. The edges' error also passes into the formation energies of charged states, and of those with a shallow or localised carrier.", "The remaining notes are on the crystal's structure and ground state.", "The measured crystal that matches it was made under high pressure, and may be only metastable at normal pressure.", "A real form can lie above another if it is made at high pressure or temperature. DFT can also misrank two forms, as r²SCAN puts rutile above anatase, and hcp Co above bcc.", "The gap in r²SCAN is typically 20 to 30% too narrow, by our tests."], "caution": "Some of these results are doubtful; see the notes after them.", "values": {"host_band_gap_eV": 5.94, "stable_charges": null, "transition_levels": [{"charges": "+1/0", "above_valence_band_eV": null, "below_conduction_band_eV": null}, {"charges": "0/-1", "above_valence_band_eV": null, "below_conduction_band_eV": null}], "formation_energy_with_fermi_level_at_valence_band_top_eV": {"+1": -2.04, "0": null, "-1": 8.49}, "formation_energy_with_fermi_level_in_mid_gap_eV": 0.93, "growth_for_these_energies": {"favours_the_defect": "most", "chemical_potentials_from_elements_at_0_K_eV": {"H": -0.71}, "in_equilibrium_with": ["H₂ gas at 1000 K and 1 bar"]}, "unpaired_electrons": {"+1": 0, "0": 1, "-1": 0}}, "structure": {"cell": {"a": 4.943, "c": 13.749}, "sites": [["Mg", "6c", 0, 0, 0.1415], ["Ge", "6c", 0, 0, 0.3463], ["O", "18f", 0.0175, 0.3759, 0.9227]], "relaxed_in": "r²SCAN", "starting_structure": "a measured one from the Crystallography Open Database"}, "ground_state": {"method": "r²SCAN", "program": "our DFT code", "energy_above_hull_meV_per_atom": 9, "magnetic_order": "none"}, "notes_on_the_results": {"notes": ["Aligned by the mean electrostatic potential, HSE06's valence-band top lies 0.83 eV below r²SCAN's, and its conduction-band bottom 0.27 eV above r²SCAN's, whose gap is 4.84 eV with the supercell's settings. Unless it is said below, a deep level stays put while those edges move, so its depth changes by that edge's shift.", "The charges' crossing (+1/−1) lies 5.26 eV above the valence-band top.", "At a charge of +1, it has 1 O at 1.01 Å. At a charge of −1, it has 1 Ge at 1.52 Å. At a charge of 0 the defect has the localised electron. 40% of its orbital is on one Ge, with 43% in all on four O nearby. The Ge's 6 bonds to O, of 1.82 to 2.29 Å, lengthen by between 0.04 and 0.20 Å. Farther out, one H at 2.97 Å moves most, by 0.31 Å outwards.", "The following capture's numbers are only for information, and aren't settled, since the energy of one of its two charges isn't. At a charge of 0 the defect can capture a hole from the valence-band top, which frees 5.01 eV. The atoms then move, by 2.0 amu^½ Å in mass-weighted distance, and give 1.74 eV to phonons, so the emission peaks at 3.27 eV. Of that relaxation, 0.39 eV is the correction for the cell's size, mostly for the ions' polarisation beyond it. The motion and its forces are only those within the cell. By the forces that set off that motion, the phonons' mean energy is 70 meV, and so the Huang–Rhys factor is 25. That makes the band 0.82 eV wide at half its height in the cold, and 0.88 eV at 300 K. The two states' parabolas cross 1.5 eV up, which is the classical barrier to capture without light. Any error in HSE06's gap passes into these energies.", "At a charge of 0 the electron is loosely trapped. In our tests such ones came out up to 1.1 eV deeper than in HSE06, so that charge's energy and levels aren't settled.", "These numbers aren't settled, and are only for information. The charges that came out stable are +1, 0 and −1. With the Fermi level at the valence-band top, the formation energy came out at 2.97 eV at a charge of 0. A localised carrier's energy is from an orbital of the distorted cell without it, and moves with its band edge from r²SCAN to HSE06. Counted from the valence-band top, the runs put the level (+1/0) at 5.01 eV and the level (0/−1) at 5.52 eV.", "H₂ is taken as no richer than at 1000 K and 1 bar, and all else is at 0 K. Steam and hydrogen's other gaseous compounds are counted only as solids at 0 K, so in a crystal that hydrogen reduces easily the true formation energy is higher. With the Fermi level less than 2.04 eV above the valence-band top its energy is below zero, so it would form until it had pushed the Fermi level back.", "The remaining notes are on the crystal's structure and ground state.", "The crystal lies 9 meV per atom above another structure of this formula, a measured one (COD 9000963) in space group C2/c."]}, "run_times": {"this_property": ["Our DFT code, r²SCAN single point (10 atoms, 100 k-points): 6 s on 4 vCPUs (AMD EPYC).", "Our DFT code, HSE06 single point with band energies (10 atoms, 4×4×4 k-mesh, bands at 2 k-points): 13 s on 16 vCPUs (AMD EPYC).", "Our DFT code, r²SCAN single point with band energies (10 atoms, 6×6×6 k-mesh, bands at 4 k-points): 7 s on 4 vCPUs (AMD EPYC).", "Our DFT code, r²SCAN DFPT Γ-point phonons, permittivity and Born charges with their ground state (10 atoms, 100 k-points, further k-points of its own for the field's response): 8 s on 16 vCPUs (AMD EPYC).", "pydefect, finite-size charge corrections, 15 runs: 2 to 3 s each on 4 vCPUs (AMD EPYC), summing to 42 s.", "Its runs, timed or not, include those on the perfect crystal, and any on an element, but not those behind its hull of competing phases."]}}